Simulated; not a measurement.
{"formula": "FeInCr2O8", "space_group": "C2/m", "property": "band gap and magnetic moments under pressure", "method": {"name": "r²SCAN+U (U = 2.5 eV on Fe and 1 eV on Cr), from cells of slightly less and more volume with the shape and atoms relaxed, at 0 K", "program": "dft", "known_error": "In our tests of r²SCAN on nine mostly stiff crystals without moments, the gap's dE/d ln V was on average 1.0 eV from the measured one and its dE/dP 7 meV per GPa, though a soft crystal's error per GPa can be many times that, and those tests say nothing of a magnet's slopes."}, "notes": ["The remaining notes are on the crystal's structure and ground state.", "In our tests on oxides, the gap in r²SCAN with a U missed measured ones by 0.5 eV on average, and was about as often too wide as too narrow.", "r²SCAN+U can choose the wrong magnetic order, or give one to a crystal that really has none."], "caution": "The crystal's structure or ground state is in some doubt; see the notes after the results.", "structure": {"cell": {"a": 8.377, "b": 5.595, "c": 6.502, "beta": 90.92}, "sites": [["Fe", "2a", 0, 0, 0], ["In", "2c", 0, 0, 0.5], ["Cr", "4i", 0.358, 0, 0.2459], ["O", "4i", 0.2293, 0, 0.0508], ["O", "4i", 0.2519, 0, 0.4576], ["O", "8j", 0.0271, 0.2423, 0.7618]], "relaxed_in": "r²SCAN+U (U = 2.5 eV on Fe and 1 eV on Cr)", "starting_structure": "a calculated one from the Open Quantum Materials Database"}, "values": {"gap_slope_with_pressure_meV_per_GPa": null, "gap_slope_with_log_volume_eV": null, "least_direct_gap_slope_with_log_volume_eV": null, "log_moment_slope_with_log_volume": 0.05, "hydrostatic_bulk_modulus_GPa": 81.6}, "ground_state": {"method": "r²SCAN+U", "program": "dft", "energy_above_hull_meV_per_atom": 88, "band_gap_eV": 0.06, "magnetic_order": "ferrimagnetic", "kind_of_order_is_decided_in_this_method": false}, "notes_on_the_results": {"notes": ["With 1% less and more volume (steps of 0.01 in ln V), and the shape and atoms relaxed, in the same magnetic order, the pressure changes by +0.82 and −0.82 GPa, which is a bulk modulus of 81.6 GPa. Each 1% of volume changes a by 0.55%, b by 0.03% and c by 0.42%, and the angles too.", "The r²SCAN+U gap falls under 0.05 eV, which counts as none, when stretched, so no slope is given. From the squeezed cell to the stretched one, the conduction bands begin 0.081, 0.057 and 0.041 eV above the top of the valence bands.", "The integral of the spin density's size, which is 0.57 μB per atom, changes by −0.04% when squeezed and by +0.05% when stretched, so d ln m/d ln V is 0.05. The net moment doesn't change.", "The remaining notes are on the crystal's structure and ground state.", "The magnetic order is undecided, since the lowest states are too close to rank with confidence.", "In its magnetic order, a distortion shifts atoms by up to 0.01 Å, which is averaged out in the structure that is given."]}, "run_times": {"this_property": ["r²SCAN+U relaxation in a fixed cell, 9 runs (12 atoms, 576 k-points, spin-polarised): from 47 s (1 step) to 3.6 min (6 steps) on 16 vCPUs, summing to 16 min.", "r²SCAN+U single point with band energies, 3 runs (12 atoms, 576 k-points, spin-polarised): from 41 s to 59 s (both of those: bands at 374 k-points) on 16 vCPUs (AMD EPYC), summing to 2.4 min.", "Together these used 4.8 vCPU-hours."]}}